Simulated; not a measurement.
{"formula": "NdPt", "space_group": "Pnma", "property": "electric field gradients and quadrupole couplings", "method": {"name": "r²SCAN", "program": "our DFT code", "known_error": "These runs use's own PAW data, which differ from the ground state's."}, "notes": ["The gradients are for atoms at rest. Vzz is the tensor's principal value of largest size.", "Spin–orbit coupling is left out, which can move the gradients at and beside Pt. In our tests it moved some heavy elements' by next to nothing, and Bi's in Bi₂Se₃ by over half.", "We haven't compared a gradient at Pt with measurement, so the known error doesn't cover it.", "In our tests on five metals of lanthanides with 4f in the core, each relaxed in both codes, our DFT code's and VASP's gradients at atoms other than the lanthanide and Pt differed by up to a quarter, and small ones and their asymmetries by more.", "The remaining notes are on the crystal's structure and ground state.", "Nd is calculated as trivalent, with its 4f electrons held in the core, so their moment and levels are left out. Its PAW file is pslibrary's, regenerated with an added f projector that was set by agreement with VASP.", "The ground state's values with spin–orbit coupling are our DFT code's without it, plus the changes that VASP finds in r²SCAN, since our DFT code can't add it with our PAW files that hold 4f electrons in the core."], "caution": "Some of these results are doubtful; see the notes after them.", "values": {"sites": {"Nd": {"Vzz_1e21_V_per_m2": null}, "Pt": {"Vzz_1e21_V_per_m2": -16.8, "asymmetry": 0.88, "Vzz_axis": "along b"}}}, "structure": {"cell": {"a": 7.36, "b": 4.58, "c": 5.708}, "sites": [["Nd", "4c", 0.1828, 0.25, 0.1392], ["Pt", "4c", 0.0444, 0.25, 0.6527]], "relaxed_in": "r²SCAN", "starting_structure": "a calculated one from the Materials Project"}, "ground_state": {"method": "r²SCAN", "program": "our DFT code", "energy_above_hull_meV_per_atom": 0, "magnetic_order_without_4f_moments": "none"}, "notes_on_the_results": {"notes": ["In 10²¹ V/m², Vzz comes out as +7.42 (asymmetry 0.75) at Nd. That isn't given as a value, since the 4f electrons are frozen as a round shell, which leaves out their own gradient.", "By Löwdin's projections in our DFT code, Pt's d orbitals hold 9.07 electrons, and dxy + dx²−y² − (dxz + dyz)/2 − dz² is +0.03, with z along the axis of Vzz. These counts move charge from anions to cations, so they compare only between sites with like neighbours, and to about 0.03 electron. A positive imbalance makes Vzz more positive, but uneven p orbitals, which aren't counted, often outweigh it.", "The gradient at Pt is what is left of large parts that cancel.", "Where the asymmetry is near 1, Vzz's sign and axis say little."]}, "run_times": {"this_property": ["Our DFT code, r²SCAN single point with electric field gradients (8 atoms, 2,080 k-points): 88 s on 4 vCPUs (Intel Xeon).", "Our DFT code, r²SCAN single point with electric field gradients on a coarser k-mesh as a check (8 atoms, 960 k-points): 65 s on 4 vCPUs (Intel Xeon).", "Our DFT code, r²SCAN single point (8 atoms, 480 k-points): 33 s on 4 vCPUs (AMD EPYC).", "Together these used 12 vCPU-minutes."]}}